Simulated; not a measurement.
{"formula": "Y4Mg3Rh2", "space_group": "P2/m", "property": "electric field gradients and quadrupole couplings", "method": {"name": "r²SCAN", "program": "dft", "known_error": "In our tests on 74 crystals, 83 quadrupole couplings of various elements lay typically 10% from the measured ones, and within 25% four times in five, though small ones can be far off."}, "notes": ["The gradients are for atoms at rest. Vzz is the tensor's principal value of largest size. A coupling is the size of eQVzz/h, for the isotope's tabulated quadrupole moment Q (Stone, IAEA, INDC(NDS)-0833, 2021). A site's number counts its element's sites in the structure's order."], "caution": "Some of these results are doubtful; see the notes after them.", "values": {"sites": {"Y1": {"Vzz_1e21_V_per_m2": 4.23, "asymmetry": 0.42}, "Y2": {"Vzz_1e21_V_per_m2": 2.68, "asymmetry": 0.95}, "Mg1": {"Vzz_1e21_V_per_m2": -1.46, "asymmetry": 0.27, "Vzz_axis": "towards a neighbouring Rh", "isotope": "25Mg", "quadrupole_coupling_size_MHz": 7.02, "highest_NQR_line_MHz": 2.08}, "Mg2": {"Vzz_1e21_V_per_m2": -0.79, "asymmetry": 0.71, "Vzz_axis": "towards a neighbouring Rh", "isotope": "25Mg", "quadrupole_coupling_size_MHz": 3.8, "highest_NQR_line_MHz": 1.06}, "Rh": {"Vzz_1e21_V_per_m2": 9.33, "asymmetry": 0.77}}}, "structure": {"cell": {"a": 7.589, "b": 3.721, "c": 8.293, "beta": 107.03}, "sites": [["Y", "2m", 0.0798, 0, 0.7185], ["Y", "2m", 0.3964, 0, 0.1703], ["Mg", "1b", 0, 0.5, 0], ["Mg", "2n", 0.3001, 0.5, 0.51], ["Rh", "2n", 0.3274, 0.5, 0.8773]], "relaxed_in": "r²SCAN", "starting_structure": "a calculated one, made by putting other elements into a structure from the Materials Project or the Crystallography Open Database and relaxing it with the learned potential PET-OMat"}, "ground_state": {"method": "r²SCAN", "program": "dft", "energy_above_hull_meV_per_atom": 21, "magnetic_order": "none"}, "notes_on_the_results": {"notes": ["At Y1, Y2 and Rh, a coarser mesh of k-points may change the gradient by up to a quarter, or by 0.04 × 10²¹ V/m² where it is small.", "Where the asymmetry is near 1, Vzz's sign and axis say little."]}, "run_times": {"this_property": ["r²SCAN single point with electric field gradients, 2 runs (9 atoms): 16 s (840 k-points) and 27 s (1,870 k-points) on 16 vCPUs (AMD EPYC)."]}}